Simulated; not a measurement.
{"material": "Cr(110) on V₂C(111) (ζ-Fe₂N structure)", "family": "metal films on conducting carbides and nitrides", "design": {"metal": "Cr(110)", "substrate": "V2C(111)"}, "interface": "Cr(110) on V₂C(111) (ζ-Fe₂N structure)", "metal_structure": "bcc", "model": "A clean film on a clean face, at 0 K. It is strained to a common cell with at least six of its atoms to a layer, and never to a smaller one or a multiple of that, even where the two lattices match, so it usually meets the face at many different sites. The work of adhesion is the work to part them, or twice the metal's surface energy if that is less. The contact angle follows from it by the Young–Dupré equation.", "method": "r²SCAN+rVV10 with PAW at 450 eV, in our DFT code. The learned potential PET-MAD searched for the face's reconstruction and the film's placing, and DFT relaxed the lowest that it found, with the ceramic's lower half held and the film's outer layers rigid. There is no dipole correction. Each material's crystal and surface energy, and an insulator's band edges, were calculated once beforehand, and aren't among this design's timed runs.", "check_against_measurements": {"summary": "The work of adhesion was compared with published wetting, mostly read at second hand (Samsonov 1980, Xiao 1996, Nicholas 1998, Frage 2002, and others). Nearly all is of liquid drops, whose works were divided by 0.78, the median ratio of the liquids' measured tensions to the calculated surface energies. Only six pairs on these crystals were scored, too few for a verdict. Changes between Ag, Cu, Co and Ni on TiN were 0.89 J/m² off, against 1.68 for predicting none. The one change of substrate was 2.7 J/m² off, against a single doubtful angle for Co on ZrN, so the least change is supported only for a change of metal. On TiN and TiC, Ag, Cu, Co and Sn came out 0.5 to 1.2 J/m² too high. Pairs that reacted in the laboratory or were disputed were left out, though some are allowed here, such as Co on TiC. The angle was not scored, and the height is unchecked. Those six are all on the rock salt structure. Two that were found later, Cu on Mo₂C and Ag on Ti₂SnC, were missed by 0.1 and 0.2 J/m². The second was calculated to wet fully, so its value is just twice silver's surface energy. The other structures are unchecked, as are films of Sb, Bi and compounds.", "properties": {"work of adhesion": {"bar": "missed, with an error in a change of 1.30 J/m² where at most 0.45 was allowed, on 4 independent changes where 8 were needed", "least_change_taken_as_resolved": "1.5 J/m²"}}}, "warnings": ["This method makes chromium far too magnetic, with 2.4 to 2.8 μB inside test films and a lattice constant of 2.945 Å in our DFT code, and 2.7 μB and 2.950 Å for the crystal in VASP, against a measured 0.62 μB and 2.884 Å (as quoted by Harris-Lee et al. 2021, arXiv:2103.02532). Held nonmagnetic, in cells of other strains, its surface energy was a quarter higher, and its work to part about 0.1 J/m² higher on three oxides and 1.0 higher on one nitride. So its values needn't be real chromium's.", "The pair was screened for reactions by a potential with no spin, which can miss this metal's."], "caution": "Some of these results are doubtful; see the notes after them.", "work_of_adhesion_J_per_m2": 3.39, "work_to_part_J_per_m2": 3.39, "work_to_part_before_sides_relax_J_per_m2": 4.82, "work_to_part_by_PET_MAD_J_per_m2": 4.44, "given_back_as_sides_relax_J_per_m2": {"film": 1.01, "ceramic": 0.41}, "contact_angle_degrees": 85, "metal_surface_energy_J_per_m2": 3.13, "ceramic_surface_energy_mean_of_both_faces_J_per_m2": 3.33, "first_layer_above_highest_ceramic_atom_angstrom": 1.02, "first_layer_to_nearest_ceramic_atom": {"Cr–V": {"least_angstrom": 2.18, "mean_angstrom": 2.55, "film_atoms": 14, "film_atoms_near_the_least": 6, "near_means_within_angstrom": 0.35}, "Cr–C": {"least_angstrom": 2.04, "mean_angstrom": 2.49, "film_atoms": 14, "film_atoms_near_the_least": 8, "near_means_within_angstrom": 0.35}}, "in_the_top_angstrom_of_a_cell_of_the_bare_face": "3 V and 2 C", "area_angstrom2": 89.2, "film_principal_strains": [0.0509, -0.0115], "angle_as_laid_between_film_shortest_in_plane_bond_and_face_shortest_repeat_degrees": 21.1, "k_mesh": [4, 2, 1], "crystals": ["V₂C is indexed in Pbcn, with a = 4.503 Å, b = 5.727 Å, c = 4.994 Å, as DFT relaxed it. It started from the Crystallography Open Database's entry 1533881, which PET-MAD relaxed first."], "structure_relaxed_by_PET_MAD": {"cell_angstrom": [[-3.016, 6.632, 0.0], [-10.433, -6.632, 0.0], [0.0, 0.0, 26.1]], "elements": ["V", "V", "V", "V", "V", "V", "C", "C", "C", "C", "V", "V", "V", "V", "C", "C", "C", "C", "V", "V", "V", "V", "V", "V", "V", "V", "V", "V", "V", "V", "C", "C", "C", "C", "V", "V", "V", "V", "C", "C", "C", "C", "V", "V", "V", "V", "V", "V", "V", "V", "V", "V", "V", "V", "C", "C", "C", "C", "V", "V", "V", "V", "C", "C", "C", "C", "V", "V", "V", "V", "V", "V", "Cr", "Cr", "Cr", "Cr", "Cr", "Cr", "Cr", "Cr", "Cr", "Cr", "Cr", "Cr", "Cr", "Cr", "Cr", "Cr", "Cr", "Cr", "Cr", "Cr", "Cr", "Cr", "Cr", "Cr", "Cr", "Cr", "Cr", "Cr", "Cr", "Cr", "Cr", "Cr", "Cr", "Cr", "Cr", "Cr", "Cr", "Cr", "Cr", "Cr", "Cr", "Cr", "Cr", "Cr", "Cr", "Cr", "Cr", "Cr", "Cr", "Cr", "Cr", "Cr", "Cr", "Cr", "Cr", "Cr"], "positions_angstrom": [[-4.177, 0.775, 5.5], [-10.901, 0.775, 5.5], [-1.457, 0.414, 6.039], [-8.181, 0.414, 6.039], [-6.08, -1.429, 6.28], [-2.371, 5.203, 6.28], [-4.323, 5.074, 6.149], [-8.032, -1.559, 6.149], [-2.794, 1.931, 6.113], [-9.519, 1.931, 6.113], [-3.232, -1.666, 6.545], [-9.956, -1.666, 6.545], [-4.214, 3.2, 6.836], [-7.922, -3.432, 6.836], [-6.199, 3.021, 6.844], [-9.908, -3.612, 6.844], [-4.649, -0.273, 6.992], [-11.374, -0.273, 6.992], [-1.425, 2.971, 7.198], [-8.149, 2.971, 7.198], [-6.093, 1.109, 7.429], [-9.802, -5.524, 7.429], [-3.256, 0.838, 7.928], [-9.98, 0.838, 7.928], [-4.218, 5.711, 8.219], [-7.927, -0.921, 8.219], [-5.074, -1.198, 8.692], [-11.799, -1.198, 8.692], [-6.013, 3.531, 8.929], [-9.722, -3.101, 8.929], [-7.998, 3.458, 9.151], [-11.707, -3.174, 9.151], [-6.491, 0.142, 9.151], [-13.215, 0.142, 9.151], [-3.259, 3.301, 9.323], [-6.968, -3.331, 9.323], [-1.171, 1.524, 9.708], [-7.895, 1.524, 9.708], [-4.638, 4.673, 9.866], [-8.348, -1.96, 9.866], [-3.132, 1.392, 9.926], [-9.856, 1.392, 9.926], [-5.1, 1.308, 10.11], [-8.809, -5.324, 10.11], [-3.062, -0.601, 10.265], [-9.786, -0.601, 10.265], [-3.245, 5.787, 10.813], [-6.954, -0.846, 10.813], [-4.876, -2.752, 11.152], [-11.601, -2.752, 11.152], [-5.096, 3.732, 11.564], [-8.805, -2.901, 11.564], [-2.946, 1.802, 11.987], [-9.67, 1.802, 11.987], [-3.539, -1.579, 11.913], [-10.263, -1.579, 11.913], [-4.959, 1.805, 12.102], [-8.668, -4.828, 12.102], [-6.913, 1.627, 12.208], [-10.622, -5.005, 12.208], [-4.893, -0.168, 12.41], [-11.618, -0.168, 12.41], [-1.486, 2.837, 13.172], [-8.21, 2.837, 13.172], [-3.153, 6.409, 12.9], [-6.862, -0.223, 12.9], [-2.109, -0.545, 12.773], [-8.834, -0.545, 12.773], [-3.005, 4.332, 12.888], [-6.714, -2.3, 12.888], [-7.199, 4.555, 13.735], [-10.908, -2.078, 13.735], [-13.397, 2.776, 14.869], [-9.082, 5.917, 14.726], [-13.304, 6.832, 14.752], [-4.221, 7.533, 14.47], [-7.755, 8.695, 14.077], [-9.469, 2.934, 14.778], [-4.789, 4.678, 14.785], [-11.464, 2.062, 14.077], [-6.672, 2.776, 14.869], [-11.513, 4.678, 14.785], [-2.358, 5.917, 14.726], [-6.579, 6.832, 14.752], [-10.946, 7.533, 14.47], [-5.76, 9.567, 14.778], [-11.732, 3.367, 16.631], [-6.907, 5.233, 16.531], [-11.192, 6.216, 16.605], [-12.439, 0.638, 16.559], [-6.259, 8.12, 16.631], [-7.594, 2.386, 16.791], [-5.603, 11.046, 16.635], [-3.885, 9.018, 16.791], [-9.312, 4.414, 16.635], [-13.632, 5.233, 16.531], [-4.467, 6.216, 16.605], [-8.73, 7.27, 16.559], [-9.968, 1.488, 16.631], [-8.023, 9.999, 16.631], [-13.94, 3.862, 18.518], [-9.038, 5.757, 18.518], [-13.311, 6.704, 18.518], [-4.136, 7.652, 18.518], [-8.409, 8.599, 18.518], [-9.667, 2.915, 18.518], [-4.765, 4.81, 18.518], [-12.118, 1.967, 18.518], [-7.216, 3.862, 18.518], [-11.489, 4.809, 18.518], [-2.314, 5.757, 18.518], [-6.587, 6.704, 18.518], [-10.86, 7.652, 18.518], [-5.958, 9.547, 18.518], [-11.804, 3.388, 20.6], [-6.901, 5.283, 20.6], [-11.175, 6.231, 20.6], [-12.432, 0.546, 20.6], [-6.272, 8.126, 20.6], [-7.53, 2.441, 20.6], [-5.644, 10.968, 20.6], [-3.821, 9.073, 20.6], [-9.352, 4.336, 20.6], [-13.626, 5.283, 20.6], [-4.45, 6.231, 20.6], [-8.724, 7.178, 20.6], [-9.981, 1.493, 20.6], [-8.095, 10.02, 20.6]]}, "structure_relaxed_by_DFT": {"cell_angstrom": [[-3.016, 6.632, 0.0], [-10.433, -6.632, 0.0], [0.0, 0.0, 26.1]], "elements": ["V", "V", "V", "V", "V", "V", "C", "C", "C", "C", "V", "V", "V", "V", "C", "C", "C", "C", "V", "V", "V", "V", "V", "V", "V", "V", "V", "V", "V", "V", "C", "C", "C", "C", "V", "V", "V", "V", "C", "C", "C", "C", "V", "V", "V", "V", "V", "V", "V", "V", "V", "V", "V", "V", "C", "C", "C", "C", "V", "V", "V", "V", "C", "C", "C", "C", "V", "V", "V", "V", "V", "V", "Cr", "Cr", "Cr", "Cr", "Cr", "Cr", "Cr", "Cr", "Cr", "Cr", "Cr", "Cr", "Cr", "Cr", "Cr", "Cr", "Cr", "Cr", "Cr", "Cr", "Cr", "Cr", "Cr", "Cr", "Cr", "Cr", "Cr", "Cr", "Cr", "Cr", "Cr", "Cr", "Cr", "Cr", "Cr", "Cr", "Cr", "Cr", "Cr", "Cr", "Cr", "Cr", "Cr", "Cr", "Cr", "Cr", "Cr", "Cr", "Cr", "Cr", "Cr", "Cr", "Cr", "Cr", "Cr", "Cr"], "positions_angstrom": [[-4.177, 0.775, 5.5], [-10.901, 0.775, 5.5], [-1.457, 0.414, 6.039], [-8.181, 0.414, 6.039], [-6.08, -1.429, 6.28], [-2.371, 5.203, 6.28], [-4.323, 5.074, 6.149], [-8.032, -1.559, 6.149], [-2.794, 1.931, 6.113], [-9.519, 1.931, 6.113], [-3.232, -1.666, 6.545], [-9.956, -1.666, 6.545], [-4.214, 3.2, 6.836], [-7.922, -3.432, 6.836], [-6.199, 3.021, 6.844], [-9.908, -3.612, 6.844], [-4.649, -0.273, 6.992], [-11.374, -0.273, 6.992], [-1.425, 2.971, 7.198], [-8.149, 2.971, 7.198], [-6.093, 1.109, 7.429], [-9.802, -5.524, 7.429], [-3.256, 0.838, 7.928], [-9.98, 0.838, 7.928], [-4.218, 5.711, 8.219], [-7.927, -0.921, 8.219], [-5.074, -1.198, 8.692], [-11.799, -1.198, 8.692], [-6.013, 3.531, 8.929], [-9.722, -3.101, 8.929], [-7.998, 3.458, 9.151], [-11.707, -3.174, 9.151], [-6.491, 0.142, 9.151], [-13.215, 0.142, 9.151], [-3.259, 3.301, 9.323], [-6.968, -3.331, 9.323], [-1.166, 1.525, 9.701], [-7.89, 1.525, 9.701], [-4.634, 4.674, 9.856], [-8.344, -1.958, 9.856], [-3.137, 1.394, 9.907], [-9.861, 1.394, 9.907], [-5.126, 1.312, 10.105], [-8.835, -5.321, 10.105], [-3.066, -0.604, 10.237], [-9.79, -0.604, 10.237], [-3.217, 5.754, 10.788], [-6.926, -0.878, 10.788], [-4.86, -2.762, 11.138], [-11.584, -2.762, 11.138], [-5.081, 3.727, 11.555], [-8.79, -2.905, 11.555], [-2.932, 1.796, 11.928], [-9.657, 1.796, 11.928], [-3.522, -1.59, 11.9], [-10.246, -1.59, 11.9], [-4.946, 1.81, 12.106], [-8.654, -4.823, 12.106], [-6.919, 1.625, 12.21], [-10.628, -5.007, 12.21], [-4.889, -0.175, 12.352], [-11.613, -0.175, 12.352], [-1.498, 2.86, 13.128], [-8.222, 2.86, 13.128], [-3.15, 6.392, 12.895], [-6.859, -0.24, 12.895], [-2.097, -0.463, 12.634], [-8.822, -0.463, 12.634], [-3.012, 4.337, 12.827], [-6.721, -2.296, 12.827], [-7.209, 4.564, 13.697], [-10.918, -2.068, 13.697], [-13.331, 2.88, 14.941], [-9.035, 5.974, 14.808], [-13.226, 6.753, 14.813], [-4.289, 7.533, 14.591], [-7.741, 8.678, 14.116], [-9.401, 3.029, 14.881], [-4.715, 4.739, 14.893], [-11.45, 2.045, 14.116], [-6.607, 2.88, 14.941], [-11.44, 4.739, 14.893], [-2.31, 5.974, 14.808], [-6.502, 6.753, 14.813], [-11.013, 7.533, 14.591], [-5.692, 9.662, 14.881], [-11.667, 3.388, 16.905], [-6.88, 5.247, 16.767], [-11.145, 6.259, 16.861], [-12.396, 0.649, 16.808], [-6.213, 8.151, 16.843], [-7.528, 2.43, 16.992], [-5.58, 11.037, 16.884], [-3.819, 9.062, 16.992], [-9.289, 4.405, 16.884], [-13.604, 5.247, 16.767], [-4.42, 6.259, 16.861], [-8.688, 7.281, 16.808], [-9.922, 1.519, 16.843], [-7.958, 10.02, 16.905], [-13.898, 3.888, 18.936], [-8.996, 5.783, 18.936], [-13.269, 6.731, 18.936], [-4.093, 7.678, 18.936], [-8.367, 8.626, 18.936], [-9.624, 2.941, 18.936], [-4.722, 4.836, 18.936], [-12.076, 1.994, 18.936], [-7.173, 3.888, 18.936], [-11.447, 4.836, 18.936], [-2.271, 5.783, 18.936], [-6.544, 6.731, 18.936], [-10.818, 7.678, 18.936], [-5.916, 9.573, 18.936], [-11.761, 3.415, 21.019], [-6.859, 5.31, 21.019], [-11.132, 6.257, 21.019], [-12.39, 0.572, 21.019], [-6.23, 8.152, 21.019], [-7.488, 2.467, 21.019], [-5.601, 10.994, 21.019], [-3.779, 9.099, 21.019], [-9.31, 4.362, 21.019], [-13.583, 5.31, 21.019], [-4.408, 6.257, 21.019], [-8.681, 7.204, 21.019], [-9.939, 1.52, 21.019], [-8.052, 10.047, 21.019]]}, "notes_on_the_results": {"warnings": ["Some of the ceramic's atoms have moments in the joined cell, so its bare slab was relaxed with spin too, from those moments. That lowered it by 0.13 J/m², with moments that ended at up to 1.22 μB. The work to part allows for this, though only roughly, since the two cells' moments needn't be arranged alike. The ceramic's surface energy doesn't."]}, "run_times": ["search of a film's placings with PET-MAD (128 atoms): 107 s on 16 vCPUs (AMD EPYC).", "r²SCAN+rVV10 relaxation of a slab in our DFT code (128 atoms): 2,561 s on 60 vCPUs (Intel Xeon).", "r²SCAN+rVV10 relaxation of a slab in our DFT code, 6 runs (56 to 72 atoms): 34 to 1,541 s each on 16 vCPUs (AMD EPYC, Intel Xeon)."]}